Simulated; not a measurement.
{"series": "Pt on Al's site in different crystals, at a charge of −3, as a scatterer of heat", "what_changes": "the host, in order of its own conductivity", "about": "These values are gathered from the members' own records, and the series may have further members that aren't given here. A pair of members is compared in the methods that have both. The methods disagree on it if two put it in opposite orders, each by more than any stated margin, and it's otherwise too close to tell if one is within that margin. Signs are counted likewise. A percentage is null where the mean size is within the margin. Agreement between methods doesn't show that they're right.", "quantities": [{"quantity": "the thermal resistivity that 1e20 defects per cm³ add at 300 K, in m K/kW", "methods_and_checks": ["Each value is from VASP's force constants in that method, our T-matrix for one defect, and phono3py's Boltzmann equation, with our own sum over the three lowest branches. HSE06 and PBEsol take part of their force constants from r²SCAN, so the three aren't independent. Scattering by free carriers is left out, and for dopants that give them the measured added resistivity is typically four times r²SCAN's. For other impurities r²SCAN's is typically off by a factor of 1.6, either way. Both missed our pass mark of 1.5. Defects nearly always lower the conductivity, so the tally of signs says little here."], "members": [{"member": "Al2O3", "note": "In r²SCAN the guest has moved 1.0 Å off the site of the Al that it replaces, so it isn't a plain substitution.", "r²SCAN": 23.7, "HSE06": 23.8, "PBEsol": 24.7}, {"member": "AlN", "note": "In r²SCAN the guest has moved 0.6 Å off the site of the Al that it replaces, so it isn't a plain substitution.", "r²SCAN": 10.1, "HSE06": 9.9, "PBEsol": 10.9}], "agreement": {"all methods": {"on_each_member's_sign": {"agree": 2, "disagree": 0}, "on_each_pair's_order": {"agree": 1, "disagree": 0}}, "HSE06 against r²SCAN": {"on_each_member's_sign": {"agree": 2, "disagree": 0}, "on_each_pair's_order": {"agree": 1, "disagree": 0}, "mean_difference": -0.05, "mean_absolute_difference_as_percent_of_the_mean_size": 0.9, "mean_absolute_difference_in_changes_between_members_as_percent_of_their_mean_size": 2.2}, "PBEsol against r²SCAN": {"on_each_member's_sign": {"agree": 2, "disagree": 0}, "on_each_pair's_order": {"agree": 1, "disagree": 0}, "mean_difference": 0.9, "mean_absolute_difference_as_percent_of_the_mean_size": 5.3, "mean_absolute_difference_in_changes_between_members_as_percent_of_their_mean_size": 1.5}}}, {"quantity": "the fall in the conductivity, as a mean over directions, at 300 K with 1e20 defects per cm³, in per cent", "methods_and_checks": ["Each value is from VASP's force constants in that method, our T-matrix for one defect, and phono3py's Boltzmann equation, with our own sum over the three lowest branches. HSE06 and PBEsol take part of their force constants from r²SCAN, so the three aren't independent. Scattering by free carriers is left out, and for dopants that give them the measured added resistivity is typically four times r²SCAN's. For other impurities r²SCAN's is typically off by a factor of 1.6, either way. Both missed our pass mark of 1.5. Defects nearly always lower the conductivity, so the tally of signs says little here."], "members": [{"member": "Al2O3", "note": "In r²SCAN the guest has moved 1.0 Å off the site of the Al that it replaces, so it isn't a plain substitution.", "r²SCAN": 47.9, "HSE06": 46.6, "PBEsol": 47.0}, {"member": "AlN", "note": "In r²SCAN the guest has moved 0.6 Å off the site of the Al that it replaces, so it isn't a plain substitution.", "r²SCAN": 77.4, "HSE06": 76.8, "PBEsol": 77.1}], "agreement": {"margin": 1.0, "all methods": {"on_each_member's_sign": {"agree": 2, "disagree": 0}, "on_each_pair's_order": {"agree": 1, "disagree": 0}}, "HSE06 against r²SCAN": {"on_each_member's_sign": {"agree": 2, "disagree": 0}, "on_each_pair's_order": {"agree": 1, "disagree": 0}, "mean_difference": -0.95, "mean_absolute_difference_as_percent_of_the_mean_size": 1.5, "mean_absolute_difference_in_changes_between_members_as_percent_of_their_mean_size": 2.4}, "PBEsol against r²SCAN": {"on_each_member's_sign": {"agree": 2, "disagree": 0}, "on_each_pair's_order": {"agree": 1, "disagree": 0}, "mean_difference": -0.6, "mean_absolute_difference_as_percent_of_the_mean_size": 1.0, "mean_absolute_difference_in_changes_between_members_as_percent_of_their_mean_size": 2.0}}}, {"quantity": "the guest's mean stiffness against being moved alone, as a change in per cent from that of the atom that it replaces", "methods_and_checks": ["Each value is from VASP's force constants in that method, our T-matrix for one defect, and phono3py's Boltzmann equation, with our own sum over the three lowest branches. HSE06 and PBEsol take part of their force constants from r²SCAN, so the three aren't independent. Scattering by free carriers is left out, and for dopants that give them the measured added resistivity is typically four times r²SCAN's. For other impurities r²SCAN's is typically off by a factor of 1.6, either way. Both missed our pass mark of 1.5."], "members": [{"member": "Al2O3", "note": "In r²SCAN the guest has moved 1.0 Å off the site of the Al that it replaces, so it isn't a plain substitution.", "r²SCAN": -2.0, "HSE06": -2.0, "PBEsol": -2.0}, {"member": "AlN", "note": "In r²SCAN the guest has moved 0.6 Å off the site of the Al that it replaces, so it isn't a plain substitution.", "r²SCAN": -48.0, "HSE06": -50.0, "PBEsol": -51.0}], "agreement": {"margin": 2.0, "all methods": {"on_each_member's_sign": {"agree": 1, "disagree": 0, "too_close_to_tell": 1}, "on_each_pair's_order": {"agree": 1, "disagree": 0}}, "HSE06 against r²SCAN": {"on_each_member's_sign": {"agree": 1, "disagree": 0, "too_close_to_tell": 1}, "on_each_pair's_order": {"agree": 1, "disagree": 0}, "mean_difference": -1.0, "mean_absolute_difference_as_percent_of_the_mean_size": 4.0, "mean_absolute_difference_in_changes_between_members_as_percent_of_their_mean_size": 4.3}, "PBEsol against r²SCAN": {"on_each_member's_sign": {"agree": 1, "disagree": 0, "too_close_to_tell": 1}, "on_each_pair's_order": {"agree": 1, "disagree": 0}, "mean_difference": -1.5, "mean_absolute_difference_as_percent_of_the_mean_size": 6.0, "mean_absolute_difference_in_changes_between_members_as_percent_of_their_mean_size": 6.5}}}]}